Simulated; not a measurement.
{"formula": "Pd3S8", "space_group": "R-3", "property": "phonon-limited electrical resistivity", "method": {"name": "Harmonic phonons and their coupling to the electrons by linear response in r²SCAN, without spin–orbit coupling, and then the Boltzmann equation, whose result our own script scales to the converged plasma energy", "program": "dft", "known_error": "In our tests it gave 0.35 to 1.6 times the measured resistivities of 37 compounds, and typically 0.85 times."}, "notes": ["The mesh of phonons stands for a supercell 12 Å wide. The electrons' smearing of 0.4 eV, with which the phonons were calculated, can hide a weak charge-density wave. For the sums over the Fermi surface, the phonons and their coupling were interpolated onto a much denser mesh.", "The resistivity that is given without an axis is the inverse of the conductivity's mean over directions, the mean free path is a mean too, and the plasma energy a root mean square.", "In our tests on 20 superconductors, λ in r²SCAN was typically 1.5 times the value inferred from experiment."], "caution": "Some of these results are doubtful; see the notes after them.", "values": {"resistivity_300K_microohm_cm": 42, "resistivity_by_axis_300K_microohm_cm": {"a": 41, "c": 44}, "resistivity_rise_300K_percent_per_K": 0.38, "resistivity_77K_microohm_cm": 6.0, "resistivity_of_8nm_wire_along_best_of_three_axes_300K_microohm_cm": 64, "current_weighted_mean_free_path_300K_nm": 5.0, "drude_lifetime_300K_fs": 8.8, "electronic_thermal_conductivity_by_wiedemann_franz_300K_W_per_m_K": 17, "plasma_energy_eV": 3.6, "plasma_energy_by_axis_eV": {"a": 3.7, "c": 3.6}, "root_mean_square_fermi_speed_1e6_m_per_s": 0.51, "states_of_both_spins_at_fermi_level_per_eV_per_atom": 0.37, "electron_phonon_coupling_lambda": 0.45, "transport_electron_phonon_coupling": 0.49, "phonon_energy_below_which_half_of_the_transport_coupling_lies_meV": 20, "phonon_energy_below_which_half_of_the_resistivity_at_77K_lies_meV": 14}, "structure": {"cell": {"a": 8.406, "c": 9.888}, "sites": [["Pd", "9d", 0.5, 0, 0.5], ["S", "6c", 0, 0, 0.101], ["S", "18f", 0.0361, 0.2705, 0.3681]], "relaxed_in": "r²SCAN", "starting_structure": "a calculated one from the Alexandria database"}, "ground_state": {"method": "r²SCAN", "program": "dft", "energy_above_hull_meV_per_atom": 57, "magnetic_order": "none"}, "notes_on_the_results": {"notes": ["The density of states is averaged over much less than 0.1 eV, and a mean over that range differs from it.", "In μΩ cm, the resistivity is 1207 times the transport coupling, λ_tr, over the square of the plasma energy in eV, times 0.93 for how fully 300 K excites the phonons, and times 1.01 for the rest: the current favours the states that scatter least, and the bands change within kT of the Fermi level. The rise with temperature and the value at 77 K are by Ziman's formula, which at 77 K lay 10 to 80% above the full Boltzmann equation in our tests.", "The wire is a square one along a, the best of three directions at right angles, whose walls scatter every electron diffusely. Wires in other directions may differ: in our two tests on cubic metals, they gave up to 7% more in NiAl, and about twice as much in ReO₃.", "The mean free path isn't scaled to the converged plasma energy, and its convergence with the mesh for the Fermi surface wasn't checked. With an eighth of the points on the mesh for the Fermi surface, the resistivity comes out 3% lower, and changes by up to 3% along single directions, and the wire's differs by 2%. The full mesh's density of states is within 3% of the converged one. The phonons' own mesh wasn't refined."]}, "run_times": {"this_property": ["r²SCAN single point, 2 runs (11 atoms): 5 s (54 k-points) and 26 s (432 k-points) on 4 vCPUs (Intel Xeon).", "r²SCAN relaxation (11 atoms, 196 k-points, 3 steps): 7 s on 16 vCPUs (AMD EPYC).", "r²SCAN DFPT electron–phonon coupling with its ground state, Boltzmann resistivity and Eliashberg equations (11 atoms, 6×6×6 k-mesh, 2×2×2 q-mesh, 14×14×14 fine k- and q-mesh): 8.6 min on 60 vCPUs (Intel Xeon).", "Together these used 8.7 vCPU-hours."]}}